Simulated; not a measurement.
{"formula": "Ca3Mg7In4", "space_group": "C2/m", "property": "optical response and colour of a metal", "method": {"name": "r²SCAN", "program": "dft", "known_error": "In our tests on 21 metals, its reflectance near 633 nm missed the measured one by 4 percentage points in the median, but by 19 to 28 in copper, TiN and AuAl₂, and in an earlier test by 38 in VN."}, "notes": ["The spectrum is that of independent particles, without local fields or spin–orbit coupling. The free electrons' damping isn't calculated, but taken as 0.1 eV. The transitions between bands are smeared by 0.1 eV, and their lifetimes, which would smooth peaks and dips, are left out.", "A reflectance is a flat surface's at normal incidence, and the colour is that of its mirror reflection in daylight. They and ε are means over polarisations. The film is free-standing and has that mean ε, and the sunlight is AM1.5G. The sphere is far smaller than the wavelength, and a value for a range is a mean over photon energy.", "The lowest plasmon is taken as the first energy at which ε₁ rises through zero with an ε₂ under 2, or under 5 if that zero is sharp. The strongest peak of energy loss can lie far higher. Over 8 eV ε₁ often grazes zero, so the plasmon can be many eV wide, and another zero could have counted. Its energy hasn't been tested against measurement."], "values": {"unscreened_plasma_energy_of_free_electrons_eV": 3.66, "least_unscreened_plasma_energy_over_polarisations_eV": 3.24, "polarisation_of_plasmon_and_onset": "in the direction in which the crystal conducts best", "lowest_plasmon_eV": 11.04, "interband_onset_eV": null, "reflectance_percent": {"450 nm": 64, "550 nm": 65, "633 nm": 65, "650 nm": 65}, "permittivity_at_633_nm": {"ε1": -9.5, "ε2": 20}, "interband_ε2": {"0.5 eV": 73, "0.75 eV": 53, "1 eV": 43, "1.25 eV": 35, "1.5 eV": 28, "2 eV": 20, "3 eV": 9.5, "5 eV": 3.1}, "plasmonic_quality_−ε1/ε2_at_633_nm": 0.46, "colour_CIELAB": {"L*": 85, "a*": -1, "b*": 1, "C*": 1}, "sunlight_absorbed_by_an_opaque_piece_percent": 33, "daylight_through_a_10_nm_film_percent": 23, "width_of_hyperbolic_range_eV": 0.0, "absorption_of_a_small_sphere_in_water_um2_per_um3": {"400 to 700 nm": 17, "700 to 1350 nm": 4.3}, "mean_interband_ε2_from_800_to_2500_nm": 44}, "structure": {"cell": {"a": 17.248, "b": 4.773, "c": 10.986, "beta": 126.38}, "sites": [["Ca", "2a", 0, 0, 0], ["Ca", "4i", 0.3006, 0, 0.2891], ["Mg", "2c", 0, 0, 0.5], ["Mg", "4i", 0.159, 0, 0.422], ["Mg", "4i", 0.3266, 0, 0.9881], ["Mg", "4i", 0.4895, 0, 0.6854], ["In", "4i", 0.1135, 0, 0.8293], ["In", "4i", 0.3406, 0, 0.737]], "relaxed_in": "r²SCAN", "starting_structure": "a calculated one from the Alexandria database"}, "ground_state": {"method": "r²SCAN", "program": "dft", "energy_above_hull_meV_per_atom": 10, "magnetic_order": "none"}, "notes_on_the_results": {"notes": ["The free electrons' plasma energy is 3.66 eV (4.0 along b, 3.7 at 18° from a and 3.2 at 19° from c). The plasmon is given for light polarised in the direction in which the crystal conducts best. That polarisation's ε₁ first rises through zero at 1.29 eV, but with an ε₂ of 29 that is too damped to count as a plasmon. The lowest zero that is sharp, or has little loss, is the plasmon at 11.04 eV.", "For light polarised in the direction in which the crystal conducts best, the ε₂ of the transitions between bands is already over 1 at 0.3 eV, the lowest energy that is looked at, so no onset is given. A clear window, in which it stays under 1 just above the plasmon, is looked for only where the plasmon lies under 5 eV.", "At 633 nm, depending on the polarisation, the reflectance runs from 63 to 68%, a contrast of 5 points.", "The absorption of a small sphere of it in water has no strong, clear peak between 0.5 and 5 eV, but rises to 169 μm² per μm³ by 5 eV. The sphere's plasmon needs ε₁ near −3.5 and a small ε₂.", "From 0.69 eV to 1.00 eV, ε₁ is negative for one polarisation and positive for another, and that is the widest of several such stretches. But to count as hyperbolic it has to be larger in size than ε₂ in both, and no such range is 0.05 eV wide. Within that stretch it comes nearest at 0.80 eV, where ε is −31 + 70i at 17° from a and 3.4 + 53i at 20° from c."]}, "run_times": {"this_property": ["r²SCAN single point with independent-particle optics (14 atoms, 200 k-points, 100-point k-mesh for the optics, 193 bands, k·p interpolation between the k-points): 69 s on 16 vCPUs (AMD EPYC)."]}}